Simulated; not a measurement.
{"formula": "Ta3Fe8Ga", "space_group": "P3m1", "property": "relaxed structure and formation energy", "method": {"name": "r²SCAN", "program": "dft", "known_error": "On magnetic metals in our tests, it missed measured formation enthalpies by 0.08 eV per atom and volumes by 2% on average. Its competing phases and elements may have used any of our builds. Put on one zero, their energies agreed within 0.13 meV per atom in nine of ten, but about one magnetic run in fifty ended in another state."}, "notes": ["A learned potential took the relaxation's first steps, and DFT finished it. No distortion of lower symmetry was looked for, except any that an order of spins or orbitals brings, so the crystal may be unstable against one.", "The values with spin–orbit coupling rest on a further run, with no atom moved and the spins started along c. All the others leave it out.", "The hull is built from a list of measured and predicted phases of these elements, in the same method. Most of those were relaxed by a learned potential and then loosely by DFT, which in a few left the potential's cell as it was.", "In our tests the cohesive energies of 22 transition metals missed by 0.4 eV per atom on average, and a compound carries its elements' errors in proportion.", "The states at the Fermi level are averaged over about 0.1 eV.", "A label such as Ta1 counts that element's sites, in the structure's order.", "The formation energy is relative to bcc Ta, ferromagnetic bcc Fe and α-Ga.", "Our list of phases has no other structure of this formula, so none was compared.", "r²SCAN puts the magnetic metals Cr, Fe and Co too low in energy beside many of their compounds, so one that has been made can seem unstable, most of all where that element is among its competing phases. In our tests, the formation energies of CoSb, Co₂P, Zr₂Co, HfCo₂, FeGe, FeSi and Cr₃Si lay about 0.1 to 0.2 eV per atom above measured ones, but those of Pt's alloys with Cr or Fe (CrPt₃, FePt, FePt₃ and Fe₃Pt) lay about as far below.", "r²SCAN can give a metal moments that are too large, or that the real one lacks, and can choose the wrong order."], "structure": {"cell": {"a": 4.83, "c": 7.838}, "sites": [["Ta", "1a", 0, 0, 0], ["Ta", "1a", 0, 0, 0.3819], ["Ta", "1b", "1/3", "2/3", 0.5105], ["Fe", "1c", "2/3", "1/3", 0.4414], ["Fe", "1c", "2/3", "1/3", 0.9422], ["Fe", "3d", 0.4967, 0.5033, 0.1929], ["Fe", "3d", 0.8351, 0.1649, 0.6922], ["Ga", "1b", "1/3", "2/3", 0.885]], "relaxed_in": "r²SCAN", "before_relaxation": {"source": "a calculated one, made by putting other elements into a structure from the Materials Project or the Crystallography Open Database and relaxing it with the learned potential PET-OMat", "space_group": "P3m1", "cell": {"a": 4.759, "c": 7.827}, "sites": [["Ta", "1a", 0, 0, 0], ["Ta", "1a", 0, 0, 0.3744], ["Ta", "1b", "1/3", "2/3", 0.5168], ["Fe", "1c", "2/3", "1/3", 0.4363], ["Fe", "1c", "2/3", "1/3", 0.9429], ["Fe", "3d", 0.4962, 0.5038, 0.1917], ["Fe", "3d", 0.8351, 0.1649, 0.6911], ["Ga", "1b", "1/3", "2/3", 0.8833]]}}, "values": {"formation_energy_eV_per_atom": -0.067, "energy_above_hull_meV_per_atom": 60, "cohesive_energy_eV_per_atom": 5.4, "band_gap_eV": 0.0, "states_at_fermi_level_per_eV_per_atom": 0.56, "unenhanced_sommerfeld_coefficient_mJ_per_K2_per_mol_of_atoms": 1.32, "density_g_per_cm3": 11.11, "volume_Å3_per_atom": 13.2, "magnetic_order": "ferrimagnetic", "kind_of_order_is_decided_in_this_method": true, "net_moment_μB_per_formula_unit": 15.76, "formation_energy_with_spin_orbit_eV_per_atom": -0.07, "band_gap_with_spin_orbit_eV": 0.0, "states_at_fermi_level_with_spin_orbit_per_eV_per_atom": 0.56, "dimensions_of_bonding": 3, "is_polar": true, "nearest_neighbours_Å": {"Fe–Fe": 2.37, "Fe–Ga": 2.77, "Ta–Fe": 2.78}, "neighbours": {"Ta1": "12 Fe (3 at 2.78, 3 at 2.83 and 6 at 2.85 Å), 3 Ga at 2.93 Å and 1 Ta at 2.99 Å", "Ta2": "12 Fe (3 at 2.80 and 9 at 2.83 Å) and 4 Ta (3 at 2.97 and 1 at 2.99 Å)", "Ta3": "12 Fe (6 at 2.80 and 6 at 2.84 Å), 1 Ga at 2.94 Å and 3 Ta at 2.97 Å", "Fe1": "6 Fe (3 at 2.41 and 3 at 2.42 Å) and 6 Ta (3 at 2.83 and 3 at 2.84 Å) [icosahedron]", "Fe2": "6 Fe (3 at 2.41 and 3 at 2.43 Å), 3 Ga at 2.82 Å and 3 Ta at 2.83 Å [icosahedron]", "Fe3": "6 Fe at 2.37 to 2.46 Å, 1 Ga at 2.77 Å and 5 Ta (2 at 2.83, 1 at 2.84 and 2 at 2.85 Å) [icosahedron]", "Fe4": "6 Fe at 2.39 to 2.44 Å, 4 Ta (1 at 2.78 and 3 at 2.80 Å) and 2 Ga at 2.85 Å [icosahedron]", "Ga": "12 Fe (3 at 2.77, 3 at 2.82 and 6 at 2.85 Å) and 4 Ta (3 at 2.93 and 1 at 2.94 Å)"}, "lowest_mixture_of_other_formulas": [{"formula": "TaFe5", "space_group": "F-43m", "share_of_atoms": 0.5, "formation_energy_eV_per_atom": -0.043, "structure_is_from": "Alexandria"}, {"formula": "Ta2Fe3Ga", "space_group": "P6_3/mmc", "share_of_atoms": 0.5, "formation_energy_eV_per_atom": -0.21, "structure_is_from": "Alexandria"}], "energy_above_that_mixture_meV_per_atom": 60}, "run_times": {"relaxation_and_ground_state": ["The learned potential PET-OMat, first guess at the structure, which DFT may not use (12 atoms): 10 s on 4 vCPUs (AMD EPYC).", "r²SCAN single point, 3 runs (12 atoms, spin-polarised): from 46 s (75 k-points) to 1.7 min (288 k-points, light settings) on 4 vCPUs, summing to 3.9 min.", "r²SCAN single point (12 atoms, 320 k-points, spin-polarised, light settings): 3.9 min on 16 vCPUs (AMD EPYC 9R45).", "r²SCAN single point (12 atoms, 320 k-points, spin-polarised, light settings): 2.5 min on one H100 GPU.", "r²SCAN relaxation, 3 runs (spin-polarised): from 50 s (12 atoms, 288 k-points, 6 steps) to 7.1 min (24 atoms, 144 k-points, 5 steps) on 4 vCPUs, summing to 9.0 min.", "r²SCAN relaxation (24 atoms, 128 k-points, spin-polarised, 6 steps): 81 s on 16 vCPUs (Intel Xeon 6975P-C).", "r²SCAN single point, 19 runs: from 14 s (12 atoms, 320 k-points, light settings) to 3.1 min (24 atoms, 192 k-points, spin-polarised, light settings) on 4 vCPUs, summing to 20 min.", "r²SCAN single point, 7 runs (spin-polarised): from 13 s to 50 s (both of those: 24 atoms, 192 k-points, light settings) on 16 vCPUs, summing to 2.9 min.", "r²SCAN single point, 2 runs (24 atoms, spin-polarised): 4 s (400 k-points) and 6 s (160 k-points, light settings) on one H100 GPU.", "r²SCAN single point, with its SCF unconverged (12 atoms, 320 k-points, spin-polarised, light settings): 16 min on 4 vCPUs (AMD EPYC 9R45).", "r²SCAN single point with band energies (12 atoms, 800 k-points, bands at 190 k-points, spin-polarised): 4.1 min on 4 vCPUs (Intel Xeon Platinum 8488C).", "r²SCAN single point with density of states (12 atoms, 144 k-points, 1,152-point k-mesh for the density of states, spin-polarised): 69 s on 4 vCPUs (Intel Xeon 6975P-C).", "r²SCAN+SOC single point with density of states (12 atoms, 144 k-points, 1,152-point k-mesh for the density of states): 20 s on one H100 GPU.", "Together these used 5.8 vCPU-hours and 3.0 min of an H100."]}}